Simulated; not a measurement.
{"formula": "BaGeP", "space_group": "Pmma", "property": "relaxed structure and formation energy", "method": {"name": "r²SCAN+rVV10", "program": "dft"}, "notes": ["A learned potential took the relaxation's first steps, and DFT finished it. No distortion of lower symmetry was looked for, except any that an order of spins or orbitals brings, so the crystal may be unstable against one.", "The hull is built from a list of measured and predicted phases of these elements, in the same method. Most of those were relaxed by a learned potential and then loosely by DFT, which in a few left the potential's cell as it was.", "The states at the Fermi level are averaged over about 0.1 eV.", "The formation energy is relative to bcc Ba, diamond Ge and black P (measured enthalpies usually start from red P or else from white P, which lies higher).", "Our list of phases has no other structure of this formula, so none was compared."], "values": {"formation_energy_eV_per_atom": -0.769, "energy_above_hull_meV_per_atom": 123, "cohesive_energy_eV_per_atom": 4.05, "band_gap_eV": 0.0, "states_at_fermi_level_per_eV_per_atom": 0.35, "unenhanced_sommerfeld_coefficient_mJ_per_K2_per_mol_of_atoms": 0.82, "density_g_per_cm3": 4.74, "volume_Å3_per_atom": 28.13, "magnetic_order": "none", "dimensions_of_bonding": 3, "is_polar": false, "nearest_neighbours_Å": {"Ge–P": 2.22, "Ba–P": 3.28}, "neighbours": {"Ba": "6 P (4 at 3.28 and 2 at 3.64 Å) and 2 Ge at 3.58 Å", "Ge": "1 P at 2.22 Å and 2 Ge at 2.68 Å", "P": "1 Ge at 2.22 Å and 6 Ba (4 at 3.28 and 2 at 3.64 Å)"}, "lowest_mixture_of_other_formulas": [{"formula": "Ba2GeP2", "space_group": "P2_1/c", "share_of_atoms": 0.833, "formation_energy_eV_per_atom": -1.07, "structure_is_from": "the Materials Project"}, {"formula": "Ge", "share_of_atoms": 0.167}], "energy_above_that_mixture_meV_per_atom": 123}, "structure": {"cell": {"a": 4.937, "b": 4.24, "c": 8.064}, "sites": [["Ba", "2e", 0.25, 0, 0.208], ["Ge", "2f", 0.25, 0.5, 0.5652], ["P", "2f", 0.25, 0.5, 0.8409]], "relaxed_in": "r²SCAN+rVV10", "before_relaxation": {"source": "a calculated one from the Alexandria database", "space_group": "Pmma", "cell": {"a": 5.007, "b": 4.279, "c": 8.155}, "sites": [["Ba", "2e", 0.25, 0, 0.2086], ["Ge", "2f", 0.25, 0.5, 0.5663], ["P", "2f", 0.25, 0.5, 0.842]]}}, "notes_on_the_results": {"notes": ["Through its 6 P, Ba shares faces with 4 Ba, edges with 6 Ba, and corners with 4 Ba (Ba–P–Ba 166°). That count leaves out Ge.", "No moments survive from a start with parallel spins."], "on_the_method": {"known_error": "On compounds with a large volume per atom in our tests, it missed measured formation enthalpies by 0.06 eV per atom and volumes by 1.7% on average. Its competing phases and elements may have used any of our builds. Put on one zero, their energies agreed within 0.13 meV per atom in nine of ten, but about one magnetic run in fifty ended in another state."}}, "run_times": {"relaxation_and_ground_state": ["The learned potential PET-MAD, first guess at the structure, which DFT may not use (6 atoms): 10 s on 4 vCPUs (Intel Xeon).", "r²SCAN+rVV10 single point, 4 runs (6 atoms): from 8 s (180 k-points, light settings) to 22 s (540 k-points) on 4 vCPUs (Intel Xeon), summing to 51 s.", "r²SCAN+rVV10 relaxation (6 atoms, 240 k-points, 6 steps): 14 s on 16 vCPUs (Intel Xeon).", "r²SCAN+rVV10 single point with band energies (6 atoms, 252 k-points, bands at 240 k-points): 10 s on 16 vCPUs (Intel Xeon).", "Together these used 10 vCPU-minutes."]}}